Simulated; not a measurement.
{"formula": "Tl3HgCd2F9", "space_group": "P-3m1", "property": "electric field gradients and quadrupole couplings", "method": {"name": "r²SCAN", "program": "dft", "known_error": "These runs use's own PAW data, which differ from the ground state's."}, "notes": ["The gradients are for atoms at rest. Vzz is the tensor's principal value of largest size. A coupling is the size of eQVzz/h, for the isotope's tabulated quadrupole moment Q (Stone, IAEA, INDC(NDS)-0833, 2021). A site's number counts its element's sites in the structure's order.", "Spin–orbit coupling is left out, which can move the gradients at and beside Tl and Hg. In our tests it moved some heavy elements' by next to nothing, and Bi's in Bi₂Se₃ by over half.", "We haven't compared a gradient at Tl1, Tl2 and Hg with measurement, so the known error doesn't cover it.", "The remaining notes are on the crystal's structure and ground state.", "Without spin–orbit coupling, the gap in r²SCAN of a halide of Tl or Pb is typically about 10% too narrow.", "With spin–orbit coupling a gap in r²SCAN is usually too narrow, so it needn't be nearer the real one than the gap without."], "structure": {"cell": {"a": 6.296, "c": 7.69}, "sites": [["Tl", "1a", 0, 0, 0], ["Tl", "2d", "1/3", "2/3", 0.3469], ["Hg", "1b", 0, 0, 0.5], ["Cd", "2d", "1/3", "2/3", 0.8404], ["F", "3e", 0.5, 0, 0], ["F", "6i", 0.1716, 0.8284, 0.6678]], "relaxed_in": "r²SCAN", "starting_structure": "a calculated one from the Alexandria database"}, "values": {"sites": {"Tl1": {"Vzz_1e21_V_per_m2": 0.84, "asymmetry": 0.0}, "Tl2": {"Vzz_1e21_V_per_m2": -0.99, "asymmetry": 0.0}, "Hg": {"Vzz_1e21_V_per_m2": 1.45, "asymmetry": 0.0, "Vzz_axis": "along c", "isotope": "201Hg", "quadrupole_coupling_size_MHz": 13.5, "highest_NQR_line_MHz": 6.76}, "Cd": {"Vzz_1e21_V_per_m2": -0.155, "asymmetry": 0.0}, "F1": {"Vzz_1e21_V_per_m2": 7.54, "asymmetry": 0.07}, "F2": {"Vzz_1e21_V_per_m2": 8.68, "asymmetry": 0.04}}}, "ground_state": {"method": "r²SCAN", "program": "dft", "energy_above_hull_meV_per_atom": 28, "magnetic_order": "none"}, "run_times": {"this_property": ["r²SCAN single point with electric field gradients (15 atoms, 144 k-points): 18 s on 4 vCPUs (Intel Xeon)."]}}